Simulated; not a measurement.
{"material": "amorphous W₅₈Cu₂₅Fe₁₇", "nominal_atomic_percent": {"Cu": 25.0, "Fe": 17.0, "W": 58.0}, "how_its_cells_were_made": "The learned potential PET-OMat-S 1.0 cooled 6 melts of about 100 atoms (starting temperature 2300 to 2600 K) at 19 to 60 K/ps, with its pressure corrected to DFT's, to 45% of their starting temperature, and then to 300 K in a few ps. VASP, in r²SCAN at one k-point, with collinear spin from a ferromagnetic start, then relaxed each glass's atoms and volume at 0 K. So fast a quench leaves more disorder than a real glass has, and the composition may really crystallise or unmix.", "cell": "Number 2 of 4. One cell's values scatter about the glass's.", "atoms_in_the_cell": {"Cu": 24, "Fe": 17, "W": 57}, "structure": {"method": "A learned potential's quench, relaxed in r²SCAN by VASP.", "cubic_cell_side_angstrom": 11.209, "positions_angstrom": {"Cu": [[3.36, 2.41, 9.86], [1.05, 1.52, 9.06], [8.09, 6.79, 7.33], [4.7, 3.85, 8.29], [10.89, 8.7, 2.38], [10.19, 7.2, 6.34], [0.59, 10.39, 9.5], [5.66, 2.0, 1.55], [6.06, 2.69, 10.32], [4.66, 5.06, 4.02], [10.19, 1.24, 10.13], [7.64, 3.29, 1.34], [10.04, 10.81, 8.07], [2.28, 2.48, 4.84], [5.51, 4.43, 1.66], [0.37, 6.39, 10.4], [6.7, 7.66, 4.94], [8.8, 9.86, 1.95], [3.2, 4.93, 1.92], [6.77, 5.71, 3.15], [2.63, 9.62, 10.66], [9.27, 5.88, 9.67], [2.34, 0.59, 11.15], [3.35, 2.69, 0.98]], "Fe": [[6.72, 10.1, 8.47], [0.5, 8.65, 11.21], [5.98, 7.77, 7.38], [0.02, 5.95, 8.04], [9.73, 8.76, 4.59], [4.92, 2.76, 5.91], [2.21, 5.49, 4.1], [1.7, 4.6, 0.14], [4.21, 7.14, 5.4], [0.86, 2.47, 0.18], [4.46, 9.27, 0.98], [3.84, 0.32, 2.03], [9.61, 0.18, 5.73], [8.87, 2.99, 5.49], [3.99, 2.81, 3.3], [3.81, 0.5, 6.08], [9.27, 10.05, 10.33]], "W": [[2.2, 5.0, 8.85], [3.86, 7.23, 2.64], [5.16, 1.19, 8.15], [10.95, 2.17, 4.47], [11.0, 5.42, 4.66], [0.37, 9.35, 6.45], [9.93, 2.08, 7.61], [9.14, 4.05, 3.16], [8.44, 5.71, 5.07], [5.37, 0.84, 4.13], [4.63, 9.01, 9.3], [6.67, 8.11, 2.25], [8.61, 3.34, 10.11], [4.15, 6.55, 8.27], [7.68, 5.77, 0.56], [1.55, 1.25, 2.36], [7.06, 3.06, 7.61], [7.84, 0.89, 9.03], [1.65, 6.68, 6.42], [7.52, 10.02, 4.33], [9.22, 4.62, 7.41], [2.82, 7.08, 0.01], [11.05, 10.92, 0.85], [7.5, 7.85, 9.44], [5.55, 9.88, 6.3], [10.78, 10.9, 3.59], [10.25, 8.19, 8.8], [4.3, 4.8, 10.63], [8.31, 1.27, 3.42], [10.17, 4.79, 0.75], [3.36, 4.73, 6.2], [7.26, 0.9, 6.13], [1.77, 8.04, 8.79], [2.11, 9.46, 1.98], [2.94, 10.94, 8.48], [1.7, 8.08, 4.14], [0.98, 0.69, 6.5], [6.95, 9.54, 11.2], [6.71, 3.29, 4.31], [9.46, 7.69, 0.36], [6.3, 10.82, 2.08], [2.74, 2.47, 7.42], [4.54, 9.45, 3.8], [8.45, 9.27, 6.79], [11.09, 3.84, 9.47], [0.91, 3.8, 2.6], [6.72, 5.27, 9.14], [9.06, 6.96, 2.83], [2.95, 9.25, 6.46], [10.09, 2.04, 1.58], [0.85, 6.54, 1.88], [0.62, 3.8, 6.6], [6.07, 5.26, 6.31], [8.01, 0.89, 0.4], [5.01, 0.17, 10.68], [5.47, 7.05, 11.18], [2.22, 10.9, 4.34]]}}, "density": {"method": "The volume that VASP's r²SCAN gave after the learned potential's quench.", "known_error": "Against 31 measured amorphous metals it was 3% high on average, and its root-mean-square error in a change was 9%.", "g_per_cm3": 15.3}}